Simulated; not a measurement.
{"formula": "Mg2InSn", "space_group": "P4/mmm", "property": "Mössbauer parameters", "of": {"nucleus": "119Sn"}, "method": {"name": "r²SCAN", "program": "dft", "known_error": "In our tests its isomer shifts missed 27 measured ones by 0.12 mm/s on average, and its splittings were typically a quarter off, and too large for tin(II)."}, "notes": ["The parameters are for atoms at rest. Velocities are for the γ ray of 23.87 keV. The splitting has the sign of eQVzz, for the excited level's tabulated quadrupole moment Q of −132 mb (Stone, IAEA, INDC(NDS)-0833, 2021).", "The isomer shift is against CaSnO₃ or SnO₂, from the density at the nucleus by a straight line that is fitted to the measured shifts of 27 sites. How well it ranks similar crystals hasn't been tested.", "Spin–orbit coupling is left out, which can move the gradients at and beside In and Sn. In our tests it moved some heavy elements' by next to nothing, and Bi's in Bi₂Se₃ by over half."], "values": {"sites": {"Sn": {"isomer_shift_mm_per_s": 2.31, "quadrupole_splitting_mm_per_s": 0.84, "Vzz_1e21_V_per_m2": -10.2, "asymmetry": 0, "Vzz_axis": "along c"}}}, "structure": {"cell": {"a": 4.621, "c": 4.321}, "sites": [["Mg", "2e", 0, 0.5, 0.5], ["In", "1a", 0, 0, 0], ["Sn", "1c", 0.5, 0.5, 0]], "relaxed_in": "r²SCAN", "starting_structure": "a calculated one from the Alexandria database"}, "ground_state": {"method": "r²SCAN", "program": "dft", "energy_above_hull_meV_per_atom": 82, "magnetic_order": "none"}, "notes_on_the_results": {"notes": ["By Löwdin's projections, Sn's valence shell holds 1.65 s and 3.39 p electrons, of which the p orbital along the axis of Vzz holds 1.36 electrons, and the two across it 1.01 each on average. These counts move charge from anions to cations, so they compare only between sites with like neighbours, and to about 0.03 electron. In our tests such counts followed large changes of a gradient, but not always those of about 10%. In a few test crystals an s electron was worth about +3.6 mm/s of shift, and a p electron −0.4."]}, "run_times": {"this_property": ["r²SCAN single point with electric field gradients (4 atoms, 10,404 k-points): 12 s on 16 vCPUs (AMD EPYC).", "r²SCAN single point with electric field gradients (4 atoms, 4,312 k-points): 19 s on 4 vCPUs (AMD EPYC).", "r²SCAN single point (4 atoms, 2,200 k-points): 18 s on 4 vCPUs (AMD EPYC).", "Together these used 5.7 vCPU-minutes."]}}